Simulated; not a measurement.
{"formula": "BaCaMg6", "space_group": "Amm2", "property": "plasma frequency and Fermi velocity", "method": {"name": "r²SCAN", "program": "The DFT code and BoltzTraP2 26.3.1", "known_error": "In our tests on 28 metals, its plasma frequencies missed the measured ones by 13% in the median and were mostly too high, most of all in the magnets Fe and FeSn, at 1.7 and 2.6 times the measured."}, "notes": ["BoltzTraP2 interpolated the bands from 963 irreducible k-points. The sums over the Fermi surface are at 300 K, without spin–orbit coupling. The plasma frequency is Drude's, unscreened. All electrons are taken to have one mean free path λ, which isn't calculated. Correlations that make electrons heavier are left out."], "values": {"plasma_frequency_eV": 3.23, "rms_fermi_velocity_1e5_m_per_s": 4.32, "resistivity_times_mean_free_path_1e-16_ohm_m2": 22.9, "lowest_plasma_frequency_eV": 3.19, "highest_plasma_frequency_eV": 3.26, "resistivity_times_mean_free_path_along_best_axis_1e-16_ohm_m2": 22.5, "resistivity_times_mean_free_path_along_worst_axis_1e-16_ohm_m2": 23.4}, "structure": {"cell": {"a": 5.313, "b": 7.578, "c": 11.922}, "sites": [["Ba", "2a", 0, 0, 0], ["Ca", "2b", 0.5, 0, 0.2901], ["Mg", "2a", 0, 0, 0.4783], ["Mg", "2b", 0.5, 0, 0.7997], ["Mg", "4d", 0, 0.2047, 0.7288], ["Mg", "4e", 0.5, 0.204, 0.5583]], "relaxed_in": "r²SCAN", "starting_structure": "a calculated one from the Alexandria database"}, "ground_state": {"method": "r²SCAN", "program": "dft", "energy_above_hull_meV_per_atom": 118, "magnetic_order": "none"}, "notes_on_the_results": {"notes": ["The plasma frequency is 3.26 eV along b, 3.22 along c and 3.19 along a, with a root mean square of 3.23. On their own k-mesh, these sums have 0.64 states per eV and atom at the Fermi level.", "The resistivity times λ is 22.5 × 10⁻¹⁶ Ω m² along b, 22.7 along a and 23.4 along c, with a harmonic mean of 22.9."]}, "run_times": {"this_property": ["r²SCAN single point with band energies (8 atoms, 192 k-points, bands at 63 k-points): 35 s on 4 vCPUs (Intel Xeon).", "r²SCAN single point with band energies, 6 runs (8 atoms, 192 k-points): from 10 s (bands at 320 k-points) to 28 s (bands at 963 k-points) on 16 vCPUs, summing to 2.2 min.", "BoltzTraP2, band interpolation and Boltzmann transport, 4 runs (8 atoms, 7 bands): from 3 s (63 irreducible k-points) to 9 s (963 irreducible k-points) on 4 vCPUs (AMD EPYC), summing to 22 s.", "Together these used 40 vCPU-minutes."]}}